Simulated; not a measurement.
{"formula": "K3Ce2ThS6", "space_group": "C2/m", "property": "altermagnetism and spin splitting", "method": {"name": "r²SCAN+rVV10", "program": "dft", "known_error": "Its classing of a given order agreed with a second analysis for all 137 antiferromagnets in our tests, so it is as sure as the calculated order and structure."}, "notes": ["These values belong to the calculated collinear order, which may well not be the real one, and another order would have others.", "The values leave out spin–orbit coupling.", "The remaining notes are on the crystal's structure and ground state.", "r²SCAN leaves the 4f electron of trivalent Ce at the Fermi level, which can make an insulator a metal. A partly filled 4f shell has several states in r²SCAN, and a calculation can end in one that is up to 0.1 eV per atom above the lowest.", "r²SCAN+rVV10 can give a metal moments that are too large, or that the real one lacks, and can choose the wrong order."], "caution": "The crystal's structure or ground state is in some doubt; see the notes after the results.", "structure": {"cell": {"a": 7.247, "b": 12.552, "c": 7.666, "beta": 108.37}, "sites": [["K", "2a", 0, 0, 0], ["K", "4g", 0, 0.3311, 0], ["Ce", "4h", 0, 0.1665, 0.5], ["Th", "2d", 0, 0.5, 0.5], ["S", "4i", 0.2459, 0, 0.7133], ["S", "8j", 0.2338, 0.3373, 0.7132]], "relaxed_in": "r²SCAN+rVV10", "starting_structure": "a calculated one from the Alexandria database"}, "values": {"is_altermagnet": false, "largest_spin_moment_within_a_sphere_μB": 1.1}, "ground_state": {"method": "r²SCAN+rVV10", "program": "dft", "energy_above_hull_meV_per_atom": 22, "magnetic_order": "antiferromagnetic", "kind_of_order_is_decided_in_this_method": false}, "notes_on_the_results": {"notes": ["In the calculated order, spins are parallel out to 7.25 Å, and opposed in all of the Ce–Ce pairs at 7.67 Å and in none at 8.37 Å. The real crystal's pattern can be another.", "It isn't an altermagnet, since a translation takes one spin's atoms to the other's, which makes the two spins' bands the same at every k-point. None of the orders that were searched is one.", "The remaining notes are on the crystal's structure and ground state.", "The magnetic order is undecided, since the lowest states are too close to rank with confidence.", "The ground state's Fermi level lies about 0.3 eV above a gap of about 0.4 eV, with 2 electrons between them for every 24 atoms."]}}